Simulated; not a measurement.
{"material": "amorphous SiO₂/largely crystalline HfO₂ with an oxide layer of 75% Lu and 25% Gd", "family": "dipole layers between amorphous silica and largely crystalline hafnia", "design": {"dopant": "Lu", "codopant": "Gd", "share": 25}, "added_cations_1e14_per_cm2": {"Gd": 1.81, "Lu": 5.44}, "method": "Learned potentials made this structure. NEP89 quenched the two films, and PET-MAD relaxed them, and then, with every mass set to 25 u, melted the middle of the stack at 5000 K, held it at 3200 K for 4.5 ps, cooled it to 1400 K in 9 ps and then to 100 K, and relaxed it. r²SCAN in VASP at 420 eV (PAW, Γ point, dipole correction) then relaxed it for up to 12 steps, towards 0.12 eV/Å. Atoms tagged 0 stayed where the potentials put them, and those tagged 2 moved as one body. A threshold shift is the vacuum step of a blank, which is the same stack with a layer of HfO₂, less this stack's. The learned potential is poor for open 4f shells, so it melted Y in place of Gd, and only the DFT relaxation tells the two apart. There Gd is trivalent, with its 4f electrons held in the core, so their levels are left out of the gap. Our DFT code has no PAW file of Eu, Gd or Yb with 4f in the core, so VASP calculated these cells. The undoped ones are our DFT code's.", "check_against_measurements": "This method missed its check: for six elements, differences between mean shifts were 0.32 V off, where 0.25 was allowed and predicting no change gives 0.44. That supports a large change's direction, and not its size. The other quantities are unchecked. Measured with Gd alone, in other stacks: about −0.35 V from a cap of unknown dose, though +0.11 V without the gate's silicon overlayer (Caraveo-Frescas et al., Applied Physics Letters, 2012). No measured shift was compared for Lu.", "limits": "There is no silicon channel, gate metal or fixed charge, and the layer was put at the interface by hand. The potentials have no explicit long-range electrostatics. PET-MAD's energies favour large dipoles more than r²SCAN's do, so it probably exaggerates differences between layers. The slab's free faces can set its gap. The melt's height is fixed by an assumed volume for each oxide, which the added thickness mostly repeats.", "note": "This is one small glass. Its step scatters from glass to glass by 0.6 to 1.2 V, depending on the layer, so only the mean of many is a prediction. A state's shares are of its weight inside VASP's PAW spheres, and another division would give other shares.", "zero_of_the_shifts": "The blank only adds HfO₂ to HfO₂, which should shift nothing, yet its vacuum step lies 0.26 ± 0.05 V from that of the stack with no layer, for an unknown cause. So the zero of these shifts is unsure by about that much, and those from the blank were mostly more negative than the measured ones.", "threshold_shift_of_all_cells_V": {"mean": -0.373, "standard_error": 0.072, "cells": 128, "mean_from_the_stack_with_no_layer": -0.108}, "r2SCAN": {"vacuum_step_hafnia_less_silica_eV": -0.783, "slab_gap_eV": 4.185, "highest_filled_state_shares": {"Si": 0.0, "O": 0.91, "Hf": 0.01, "Lu": 0.03, "Gd": 0.04}, "lowest_empty_state_shares": {"Si": 0.0, "O": 0.16, "Hf": 0.59, "Lu": 0.07, "Gd": 0.17}, "threshold_shift_V": -0.818, "largest_force_left_eV_per_angstrom": 0.29, "dopants": {"Gd": {"effective_coordination_number": 5.03, "oxygen_bond_angstrom": 2.276, "share_of_its_oxygens_on_Si": 0.0, "share_of_its_oxygens_on_Hf": 0.91}, "Lu": {"effective_coordination_number": 5.24, "oxygen_bond_angstrom": 2.19, "share_of_its_oxygens_on_Si": 0.44, "share_of_its_oxygens_on_Hf": 0.56}}, "Si_O_Si_bridges": 43, "oxygens_on_one_Si": 10, "O_O_bonds": 0}, "structure_from_the_learned_potentials": {"cell_angstrom": [10.5, 10.5, 29.0], "elements": "Si Si Si Si O Si O O O O O O O O Si O Si O O O O Si Si O Si O Si Si O Si O Si O O Si O O Si Si O Si O O O Si O Si O O O O O O O O Si O O O Si O O O O O O Si O O O Si O O O O Hf Hf Hf O O Hf O Hf O Hf O O Hf O O Hf Hf O O Hf Hf O O Hf Hf O O O O Hf O O Hf O Hf O O Hf O O O O O O O Hf O O O O Hf Hf O O O O O Hf Hf O O O O O O O O Hf Hf Lu O Gd O O O O Lu O Lu O O Lu O O Lu O O Lu Gd", "tags": "10110101010010101001100110010000001010010001110011011111001011010101111012222222211112211112212111111122111221212121221211121121221112221212222211111111111111111111", "positions_angstrom": [[6.268, 8.36, 13.17], [0.029, 0.477, 6.244], [2.716, 2.78, 11.491], [1.9, 0.518, 9.863], [0.359, 4.674, 5.605], [7.159, 2.736, 10.997], [9.82, 3.483, 7.627], [7.384, 1.144, 11.472], [0.684, 6.24, 7.815], [7.238, 9.135, 11.982], [0.181, 1.954, 5.593], [3.672, 9.9, 7.897], [0.039, 7.386, 10.184], [10.15, 7.222, 5.616], [4.753, 3.805, 9.51], [7.643, 7.976, 5.694], [10.364, 6.076, 9.215], [6.54, 6.491, 7.492], [8.519, 3.264, 5.324], [5.794, 10.213, 9.858], [2.474, 7.505, 11.335], [5.299, 6.483, 8.504], [2.772, 0.63, 7.295], [7.12, 7.498, 14.21], [7.178, 10.168, 10.708], [7.267, 3.893, 7.547], [9.726, 9.904, 8.765], [6.286, 3.543, 13.908], [4.418, 3.445, 7.996], [9.18, 8.419, 6.121], [9.658, 9.838, 5.445], [4.358, 3.107, 6.425], [4.987, 6.878, 5.413], [2.139, 1.494, 8.523], [0.433, 4.714, 11.769], [1.559, 10.446, 6.453], [5.044, 7.636, 12.374], [0.732, 6.16, 6.185], [6.57, 6.749, 5.904], [4.965, 7.944, 9.21], [3.713, 6.039, 6.076], [9.44, 8.628, 7.74], [3.912, 6.239, 7.68], [5.778, 2.753, 10.168], [4.419, 9.482, 9.306], [2.848, 7.091, 13.915], [8.556, 4.02, 8.501], [9.779, 0.637, 7.689], [5.787, 9.717, 13.931], [0.469, 6.172, 12.418], [2.232, 6.563, 5.683], [9.776, 3.912, 12.515], [5.408, 5.3, 9.604], [0.493, 8.736, 12.698], [8.288, 3.222, 9.918], [0.839, 7.585, 11.659], [7.074, 5.351, 5.254], [8.817, 5.601, 8.824], [2.417, 4.323, 16.174], [9.993, 3.36, 6.016], [0.41, 4.818, 10.148], [1.69, 1.608, 11.035], [3.708, 4.437, 5.728], [0.613, 10.049, 9.613], [3.584, 1.677, 6.336], [1.817, 3.944, 12.278], [7.146, 3.866, 5.922], [3.363, 3.638, 10.295], [3.211, 10.097, 10.249], [8.458, 9.968, 9.758], [3.441, 7.883, 12.619], [5.812, 2.971, 5.692], [9.556, 5.813, 15.245], [0.655, 6.686, 23.694], [7.658, 6.686, 23.687], [4.158, 0.067, 22.216], [5.907, 2.732, 23.317], [7.658, 0.069, 22.218], [5.908, 4.202, 21.924], [9.41, 6.731, 21.731], [9.407, 2.731, 23.323], [9.065, 8.036, 17.499], [9.313, 1.336, 16.321], [7.796, 2.809, 20.089], [9.415, 1.573, 19.575], [5.909, 6.73, 21.731], [9.408, 4.203, 21.932], [2.266, 1.212, 19.561], [3.201, 9.468, 12.971], [3.104, 2.516, 18.187], [1.766, 2.373, 16.633], [7.658, 5.317, 22.214], [7.654, 3.879, 23.744], [0.611, 5.685, 20.128], [0.658, 5.319, 22.219], [5.894, 6.926, 19.429], [0.627, 2.249, 18.586], [9.162, 5.433, 18.007], [2.37, 6.926, 19.681], [7.545, 4.122, 18.588], [0.651, 0.49, 16.192], [2.474, 5.966, 18.028], [2.404, 1.483, 21.734], [2.406, 9.455, 21.933], [9.389, 6.795, 19.535], [2.268, 10.162, 18.278], [1.052, 7.934, 16.353], [0.656, 0.069, 22.219], [5.909, 1.48, 21.733], [6.027, 1.488, 19.62], [2.404, 6.734, 21.735], [7.697, 0.244, 19.991], [4.158, 5.318, 22.215], [4.2, 5.503, 20.018], [4.159, 6.684, 23.689], [3.397, 9.826, 15.653], [9.407, 9.454, 21.927], [4.158, 3.877, 23.742], [4.196, 0.602, 20.07], [5.908, 9.452, 21.927], [9.295, 3.991, 14.432], [5.725, 3.136, 18.564], [7.627, 8.053, 19.684], [0.657, 1.437, 23.694], [6.226, 8.116, 17.465], [7.626, 9.454, 18.155], [2.407, 2.731, 23.319], [6.021, 1.957, 14.247], [7.656, 9.128, 23.744], [0.654, 9.129, 23.745], [0.542, 0.332, 20.201], [9.416, 0.075, 18.117], [0.504, 9.3, 17.657], [2.406, 7.982, 23.321], [4.158, 9.126, 23.743], [0.658, 3.88, 23.747], [0.646, 8.029, 19.24], [7.658, 1.437, 23.693], [4.131, 8.001, 19.284], [4.157, 1.435, 23.688], [2.408, 4.204, 21.93], [9.407, 1.482, 21.737], [5.908, 7.98, 23.317], [9.406, 7.981, 23.317], [7.74, 6.738, 16.079], [6.133, 5.573, 17.861], [4.308, 9.46, 17.532], [8.908, 1.953, 14.438], [8.521, 2.516, 17.734], [7.627, 5.546, 20.089], [5.021, 4.484, 14.059], [1.754, 8.842, 14.54], [6.007, 0.246, 18.021], [7.498, 0.475, 13.913], [8.01, 10.385, 15.913], [7.381, 4.249, 14.928], [4.055, 4.473, 18.057], [7.004, 3.547, 12.392], [2.877, 2.059, 15.053], [4.108, 0.578, 14.041], [3.725, 2.31, 12.613], [0.042, 3.296, 15.923], [3.082, 4.011, 14.156], [0.652, 5.698, 16.757]]}, "structure_after_r2SCAN": {"cell_angstrom": [10.5, 10.5, 29.0], "elements": "Si Si Si Si O Si O O O O O O O O Si O Si O O O O Si Si O Si O Si Si O Si O Si O O Si O O Si Si O Si O O O Si O Si O O O O O O O O Si O O O Si O O O O O O Si O O O Si O O O O Hf Hf Hf O O Hf O Hf O Hf O O Hf O O Hf Hf O O Hf Hf O O Hf Hf O O O O Hf O O Hf O Hf O O Hf O O O O O O O Hf O O O O Hf Hf O O O O O Hf Hf O O O O O O O O Hf Hf Lu O Gd O O O O Lu O Lu O O Lu O O Lu O O Lu Gd", "tags": "10110101010010101001100110010000001010010001110011011111001011010101111012222222211112211112212111111122111221212121221211121121221112221212222211111111111111111111", "positions_angstrom": [[6.114, 8.396, 13.098], [0.029, 0.477, 6.244], [2.651, 2.837, 11.418], [1.892, 0.515, 9.861], [0.359, 4.674, 5.605], [7.127, 2.767, 11.002], [9.82, 3.483, 7.627], [7.351, 1.17, 11.436], [0.684, 6.24, 7.815], [7.148, 9.178, 11.961], [0.181, 1.954, 5.593], [3.672, 9.9, 7.897], [-0.06, 7.43, 10.132], [10.15, 7.222, 5.616], [4.723, 3.83, 9.509], [7.643, 7.976, 5.694], [10.345, 6.103, 9.191], [6.54, 6.491, 7.492], [8.519, 3.264, 5.324], [5.792, 10.238, 9.804], [2.362, 7.591, 11.249], [5.299, 6.483, 8.504], [2.772, 0.63, 7.295], [6.91, 7.462, 14.115], [7.158, 10.194, 10.673], [7.267, 3.893, 7.547], [9.726, 9.904, 8.765], [6.181, 3.538, 13.905], [4.418, 3.445, 7.996], [9.18, 8.419, 6.121], [9.658, 9.838, 5.445], [4.358, 3.107, 6.425], [4.987, 6.878, 5.413], [2.139, 1.494, 8.523], [0.378, 4.768, 11.713], [1.559, 10.446, 6.453], [4.888, 7.745, 12.255], [0.732, 6.16, 6.185], [6.57, 6.749, 5.904], [4.966, 7.949, 9.2], [3.713, 6.039, 6.076], [9.44, 8.628, 7.74], [3.912, 6.239, 7.68], [5.727, 2.785, 10.206], [4.417, 9.483, 9.298], [2.697, 7.272, 13.852], [8.556, 4.02, 8.501], [9.779, 0.637, 7.689], [5.635, 9.751, 13.863], [0.411, 6.225, 12.361], [2.232, 6.563, 5.683], [9.689, 3.953, 12.379], [5.409, 5.309, 9.606], [0.357, 8.827, 12.582], [8.254, 3.241, 9.918], [0.737, 7.644, 11.594], [7.074, 5.351, 5.254], [8.817, 5.601, 8.824], [2.241, 4.368, 16.009], [9.993, 3.36, 6.016], [0.429, 4.861, 10.1], [1.648, 1.636, 10.996], [3.708, 4.437, 5.728], [0.619, 10.037, 9.598], [3.584, 1.677, 6.336], [1.744, 3.98, 12.223], [7.146, 3.866, 5.922], [3.297, 3.715, 10.238], [3.217, 10.116, 10.236], [8.456, 9.981, 9.756], [3.294, 8.019, 12.542], [5.812, 2.971, 5.692], [9.366, 5.847, 15.019], [0.467, 6.725, 23.373], [7.47, 6.725, 23.366], [3.97, 0.106, 21.895], [5.719, 2.771, 22.996], [7.47, 0.108, 21.897], [5.72, 4.241, 21.603], [9.222, 6.77, 21.41], [9.219, 2.77, 23.002], [8.922, 8.057, 17.349], [9.195, 1.381, 16.11], [7.592, 2.872, 19.805], [9.22, 1.639, 19.303], [5.721, 6.769, 21.41], [9.22, 4.242, 21.612], [2.097, 1.288, 19.295], [3.051, 9.611, 12.845], [2.912, 2.637, 17.99], [1.609, 2.431, 16.423], [7.47, 5.356, 21.893], [7.466, 3.918, 23.423], [0.441, 5.722, 19.774], [0.47, 5.358, 21.898], [5.74, 7.002, 19.156], [0.43, 2.259, 18.253], [8.937, 5.48, 17.712], [2.234, 7.008, 19.39], [7.348, 4.166, 18.294], [0.509, 0.499, 15.916], [2.436, 6.19, 17.675], [2.216, 1.522, 21.413], [2.218, 9.494, 21.612], [9.201, 6.85, 19.239], [2.1, 10.242, 18.042], [0.859, 8.061, 16.129], [0.468, 0.108, 21.899], [5.721, 1.518, 21.413], [5.854, 1.566, 19.315], [2.216, 6.772, 21.415], [7.524, 0.315, 19.699], [3.97, 5.357, 21.894], [3.998, 5.544, 19.712], [3.971, 6.723, 23.368], [3.209, 9.981, 15.475], [9.219, 9.493, 21.607], [3.97, 3.916, 23.421], [4.025, 0.653, 19.744], [5.72, 9.49, 21.606], [9.127, 4.017, 14.268], [5.536, 3.2, 18.25], [7.446, 8.121, 19.454], [0.469, 1.476, 23.374], [6.072, 8.166, 17.268], [7.48, 9.512, 17.903], [2.219, 2.77, 22.999], [5.907, 1.95, 14.189], [7.468, 9.167, 23.423], [0.466, 9.168, 23.424], [0.356, 0.409, 19.898], [9.258, 0.127, 17.878], [0.345, 9.385, 17.473], [2.218, 8.021, 23.0], [3.97, 9.165, 23.422], [0.47, 3.918, 23.426], [0.501, 8.087, 19.008], [7.47, 1.476, 23.372], [3.981, 8.08, 19.101], [3.969, 1.474, 23.368], [2.22, 4.243, 21.61], [9.219, 1.521, 21.416], [5.72, 8.019, 22.996], [9.218, 8.02, 22.996], [7.54, 6.668, 15.949], [5.971, 5.643, 17.562], [4.174, 9.546, 17.322], [8.71, 1.976, 14.26], [8.34, 2.556, 17.482], [7.435, 5.6, 19.783], [4.923, 4.499, 14.013], [1.57, 9.06, 14.41], [5.893, 0.338, 17.731], [7.373, 0.454, 13.784], [7.906, 10.385, 15.741], [7.25, 4.238, 14.957], [3.886, 4.566, 17.766], [6.976, 3.575, 12.414], [2.785, 2.146, 14.896], [4.004, 0.676, 13.91], [3.695, 2.393, 12.514], [-0.102, 3.301, 15.662], [2.988, 4.068, 14.056], [0.512, 5.84, 16.537]]}, "run_times": ["melt and quench of 2 cells with the learned potential PET-MAD, 64 runs (164 atoms): 4,223 to 5,994 s each on 4 vCPUs (AMD EPYC).", "r²SCAN relaxation in VASP, 128 runs (164 atoms): 2,207 to 19,687 s each on 16 vCPUs (AMD EPYC, Intel Xeon).", "HSE06 single point in VASP, 4 runs (164 atoms): 1,446 to 2,193 s each on 16 vCPUs (AMD EPYC)."]}